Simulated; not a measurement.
{"defect": "B in place of Si", "passivant": "H", "place": "8.6 Å into the Si from interface 1, the upper (001) face of Si under HfO₂", "stack": "HfO₂ on Si(001)", "series": ["H beside B on the Si site of Si in a stack of HfO₂ on Si(001), by its depth at interface 1, the upper (001) face of Si under HfO₂"], "model": "The clean cell has 237 atoms and is 10.9 × 10.9 Å in the plane. It repeats 17 Å of Si and 14 Å of amorphous HfO₂, with no vacuum. The cell is a periodic stack of 17 Å of Si(001), at its own r²SCAN lattice in the plane, and 14 Å of amorphous HfO₂, of about 10.0 g/cm³. The channel's two faces have 24 Si–O and 4 Si–H bonds, and 2 Si–Si between their own atoms. The film has just enough oxygen to close every shell. The learned potentials NEP89 and PET-MAD melted the film and cooled it over about 160 ps, with restraints that kept the faces' chosen bonds, the layers and a small dipole, and kept it from crystallising. It was chosen from several such quenches for a clean gap and a weak field in the channel, in r²SCAN. r²SCAN made and undid 24 defects in it, to let it settle, and relaxed its atoms and its period. A real interface has many local structures, and this is only one model.", "method": "Plane-wave PAW DFT in our DFT code, with waves that fade out about a cutoff of 510 eV and end at 561, the one k-point (¼, ¼, ¼) and 0.01 eV of Gaussian smearing. The meta-GGA r²SCAN and the screened hybrid HSE06 each relaxed all the atoms, at a fixed lattice. The learned potential PET-MAD, which knows no charge, relaxed 46 starts of the bare defect and 74 with the passivant, and proposed their forms. Rough neutral single points, and then the relaxed states' orbitals, suggested which charges could be stable with the Fermi level between about -0.3 and 1.4 eV on HSE06's scale below. No charge past ±4 was tried, nor past ±2 in a cell that differs from the clean one only by an O atom or an added H. r²SCAN relaxed the likeliest forms, and any that were built by rule, with the charge +1, 0 or −1 when bare and 0, −1 or −2 with the passivant. In each charge that the bare defect or the passivated one held, it also relaxed any new form among the lowest two that another learned potential found from those forms and 32 or more distortions. For the bare and the passivated defect that search had two rounds, whose starts and forms are counted together, repeats included. The second had more and other distortions, and handed up to twice as many forms to r²SCAN. HSE06 relaxed the lowest of them, and further starts. Each charge's lowest state was then solved again with a free spin and a search for lower electronic states. A charge counts only if it stays at the defect, and its periodic images are removed by this study's own solution of Komsa and Pasquarello's model for layered dielectrics. The single points are only of the charges that HSE06 holds. So small a cell can't show a shallow level. A layer's band edges are calculated apart, in the same functional on a k-mesh, and lined up by the potential at its inner atoms. They are the bulk material's, and lack a thin layer's confinement, though a monolayer's are those of the lone sheet. A crystal's have r²SCAN's shift from spin–orbit coupling, which nothing else has, and a glass's lie in the tails of its bands. No energy has vibrations or temperature.", "known_errors": "Against 10 measured activation energies of H₂'s reaction with dangling bonds and of the H's loss, with zero-point terms, HSE06 was 0.35 eV off on average (16% of their size). That missed our marks, but beat predicting no change between like cases. The others' mean misses were: HISS 0.36 eV (17%), r²SCAN 0.39 eV (18%). At the Si and Ge of a channel, its barriers counted from H₂ in the gas were on average 0.33 eV too low (21%), and its energies to free an H atom 0.48 eV too high (18%). Some of the measured barriers count from H₂ dissolved in the oxide, which could move that first error by 0.1 eV (6%) either way. Those are all in Si, SiGe, SiC or SiO₂, and no other material's, passivant's or step's energy was checked. r²SCAN's anharmonic X–H stretches were on average 2.6% from 12 measured ones, some of them on free surfaces. That failed our check, as it did no better between like cases than predicting no change. Against 10 measured levels of dangling bonds at Si and SiC under SiO₂, HSE06 was 0.58 eV off on average (28% of the gap). That failed our check, as it did no better between like cases than predicting no change. On Si its +1/0 levels were on average 0.31 eV too low (28%), and its 0/−1 levels 0.13 eV too high (12%). On SiC those of a C adatom over a second-layer C, which may not be the measured centre, were 2.01 eV too high (62%). Against 46 measured levels of main-group defects in bulk crystals, placed in the middle of such stacks' channels, HSE06 gave a value for 43, and was 0.13 eV off on average (7% of the gap). That missed our marks, but beat predicting no change between like cases. Against 24 measured levels of transition metals placed likewise, HSE06 was 0.18 eV off on average (13% of the gap). That passed our check. Against 9 measured levels in insulators, which are less surely assigned, HSE06 gave a value for 7, and was 0.54 eV off on average (8% of the insulator's calculated gap), mostly too low. That missed our marks, but beat predicting no change between like cases. Against 36 measured valence offsets at insulators, HSE06 was 0.73 eV off on average (36% of their size), mostly too low. That missed our marks, but beat predicting no change between like cases. HSE06's isotropic hyperfine couplings were a median of 22% from 9 measured ones. That missed our marks, but beat predicting no change between like cases. This stack's HSE06 barrier for holes from Si into amorphous HfO₂, as a mean over its interfaces, is 0.20 eV (8%) under the median of 6 laboratories' measurements, which span 0.6 eV. This stack's HSE06 barrier for electrons from the valence edge of Si into amorphous HfO₂, as a mean over its interfaces, is 0.07 eV (2%) under one laboratory's measurement. A 4×4 k-mesh moved r²SCAN's formation energies of seven defects by up to 0.03 eV (about 1%) in a stack on Si that is 12 Å wide, and a Si vacancy's by 0.18 eV (about 5%) in one of 11 Å. The search for forms had one round unless the method says two, and it can miss a lower one, above all in a glass. After one round, a harder search put some charge over 0.1 eV lower in r²SCAN in 18 of 70 random defects, by 0.55 eV on average (19% of those formation energies) and up to 1.3. After two, a third round did so in 8 of 50 others, by 0.47 eV on average (23% of those formation energies) and up to 1.0. A state with fewer than two unpaired electrons had our DFT code's light search for lower electronic states, and its standard one lowered none of 180 such states. In 139 defects, VASP's r²SCAN levels on the same structures differed by 0.02 eV on average (0.8% of the first layer's HSE06 gap). In 73 cases drawn at random, a wider search from another seed found a passivated form over 0.1 eV lower in r²SCAN for 21, by up to 3.44 eV (74% of its binding energy). In 69 cases, VASP's r²SCAN binding energy on the same structures differed by 0.03 eV on average (0.5%).", "notes": ["In HSE06's charge −2 the passivant isn't bonded to B238, as it is in the rest. A level between the two sorts moves the passivant, which may have a barrier.", "The lone interstitial: In HSE06's charge +1 it brings the new bonds Si36–H238 and Si43–H238. In HSE06's charge −1 it brings the new bond Si55–H238.", "Bare: None of the other charges that were tried gave HSE06 a deep level in that range. This cell can't show a shallow level.", "With the passivant: At a level outside the gap of Si, one of the two charges would in time give its carrier to those bands. It stays at the defect here, since this thin cell's gap is wider or its own atoms hold it."], "conventions": "Edges, levels and orbitals count from each functional's own valence edge of Si, where that layer comes nearest to the bare defect, though a lone interstitial inside that layer counts from the edge at its own place. A built-in field makes that edge vary with depth, which moves any energy that changes the charge. A binding energy is what it takes to remove the passivant, and a reaction energy is negative where passivation gives energy off. An energy at an edge or at mid-gap has the Fermi level there in Si, and each defect in its lowest held charge. Atoms keep their numbers in the clean stack, added ones follow those, and z runs across the layers. Each near atom is at its periodic image nearest the defect, so a bond may cross the cell's edge. An IAO charge is an atom's charge in our DFT code's intrinsic atomic orbitals.", "band_edges_eV": {"HSE06": {"Si": {"valence": 0.0, "conduction": 1.13}, "amorphous HfO₂": {"valence": -2.27, "conduction": 3.28}}, "HISS": {"Si": {"valence": 0.0, "conduction": 1.41}, "amorphous HfO₂": {"valence": -2.6, "conduction": 3.75}}, "TASK": {"Si": {"valence": 0.0, "conduction": 1.0}, "amorphous HfO₂": {"valence": -2.01, "conduction": 3.31}}, "r²SCAN": {"Si": {"valence": 0.0, "conduction": 0.76}, "amorphous HfO₂": {"valence": -1.75, "conduction": 2.69}}, "G₀W₀ from HSE06, in the bulk crystal, on HSE06's scale, with no like correction to the defect's levels": {"known_error": "G₀W₀'s edges aren't shown to be better than the hybrids'. It has no vertex terms or vibrations, its gap of Si is 1.41 eV, or 26% over the 1.12 measured at room temperature, and a start from r²SCAN made seven crystals' gaps 6 to 15% narrower.", "Si": {"valence": -0.55, "conduction": 0.86}}}, "binding_energy_eV": {"against a free H atom": {"with both in charge −1": {"HSE06": 1.02, "HISS": 1.0, "r²SCAN": 1.21}, "at the valence edge": {"HSE06": 2.34, "HISS": 2.66, "r²SCAN": 2.21}, "at mid-gap": {"HSE06": 1.78, "HISS": 1.95, "r²SCAN": 1.83}, "at the conduction edge": {"HSE06": 1.21, "HISS": 1.25, "r²SCAN": 1.45}}, "against interstitial H, as found at one place 7.9 Å into the Si": {"at the valence edge, where HSE06 gives that the charge +1": {"HSE06": 0.91, "r²SCAN": 0.92}, "at mid-gap, where HSE06 gives that the charge +1": {"HSE06": 0.91, "r²SCAN": 0.92}, "at the conduction edge, where HSE06 gives that the charge −1": {"HSE06": 0.26, "r²SCAN": 0.55}}}, "reaction_energy_at_mid-gap_eV": {"exchanging atoms with H₂ molecules": {"HSE06": 0.49, "HISS": 0.31, "r²SCAN": 0.51}}, "effect on the gap of Si": {"bare, it has the charge −1 across the gap, as a fixed charge or an ionised acceptor; with the passivant, it is neutral across the gap": ["HSE06", "HISS", "TASK", "r²SCAN"]}, "lowest_held_charges_as_the_Fermi_level_rises_through_that_gap": {"bare": {"HSE06": ["−1"], "HISS": ["−1"], "TASK": ["−1"], "r²SCAN": ["−1"]}, "passivated": {"HSE06": ["0"], "HISS": ["0"], "TASK": ["0"], "r²SCAN": ["0"]}}, "charge_transition_levels_eV": {"bare": "No deep level was found.", "passivated": {"0/−1": {"HSE06": 1.32, "HISS": 1.65, "TASK": 1.2, "r²SCAN": 0.99}}}, "agreement_of_the_functionals": {"spread_of_the_binding_energy_at_mid-gap": "0.17 eV, or 10% of HSE06's binding energy", "all_give_the_reaction_with_the_elements_one_sign": true}, "bare_at_mid-gap_in_HSE06": [{"charge": "−1", "net_spin_moment_mu_B": 0, "atoms": [{"atom": "B238", "bonds_angstrom": {"Si42": 2.079, "Si43": 2.083, "Si60": 2.083, "Si57": 2.092}, "bond_angles_degrees": [108.9, 109.1, 109.2, 109.6, 109.7, 110.2], "iao_charge": -0.79}], "new_bonds_angstrom": {"Si42–B238": 2.08, "Si43–B238": 2.08, "Si57–B238": 2.09, "Si60–B238": 2.08}, "largest_move_of_a_host_atom_angstrom": {"within 5 Å": 0.29, "beyond": 0.07}, "included_correction_for_periodic_images_eV": 0.06}], "passivated_in_HSE06": [{"charge": "0", "net_spin_moment_mu_B": 0, "atoms": [{"atom": "B238", "bonds_angstrom": {"H239": 1.331, "Si42": 2.065, "Si60": 2.074, "Si57": 2.078}, "bond_angles_degrees": [97.3, 105.3, 106.3, 114.5, 114.6, 116.2], "iao_charge": -0.6}, {"atom": "H239", "bonds_angstrom": {"B238": 1.331, "Si43": 1.615}, "bond_angles_degrees": [167.7], "iao_charge": -0.03}], "new_bonds_angstrom": {"Si42–B238": 2.07, "Si43–H239": 1.61, "Si57–B238": 2.08, "Si60–B238": 2.07, "B238–H239": 1.33}, "largest_move_of_a_host_atom_angstrom": {"within 5 Å": 0.27, "beyond": 0.06}, "included_correction_for_periodic_images_eV": 0.0, "near_atoms_angstrom": {"B238": [0.36, -0.44, 0.35], "H239": [-0.36, 0.44, -0.35], "Si60": [1.48, 0.92, 1.43], "Si43": [-1.33, 1.23, -1.36], "Si42": [1.43, -1.53, -1.04], "Si57": [-1.03, -1.55, 1.42], "Si51": [-2.6, 2.49, 0.16], "Si36": [0.17, 2.54, -2.63], "Si35": [-2.54, -0.32, -2.62], "Si68": [0.21, 2.4, 2.79], "Si55": [2.84, 2.39, 0.15], "Si67": [-2.48, -0.29, 2.83], "Si39": [2.85, -0.27, -2.49], "Si34": [0.17, -2.94, -2.49], "Si49": [-2.49, -2.94, 0.15], "Si71": [2.93, -0.31, 2.84], "Si66": [0.18, -3.0, 2.85], "Si53": [2.88, -2.98, 0.15], "Si59": [-1.14, 3.81, 1.47]}}, {"charge": "−1", "net_spin_moment_mu_B": 1, "atoms": [{"atom": "B238", "bonds_angstrom": {"H239": 1.304, "Si42": 2.035, "Si60": 2.056, "Si57": 2.059}, "bond_angles_degrees": [101.5, 102.4, 103.8, 114.9, 114.9, 116.3], "iao_charge": -0.72}, {"atom": "H239", "bonds_angstrom": {"B238": 1.304, "Si43": 1.735}, "bond_angles_degrees": [177.6], "iao_charge": 0.0}], "new_bonds_angstrom": {"Si42–B238": 2.04, "Si43–H239": 1.74, "Si57–B238": 2.06, "Si60–B238": 2.06, "B238–H239": 1.3}, "largest_move_of_a_host_atom_angstrom": {"within 5 Å": 0.33, "beyond": 0.07}, "hirshfeld_spins": {"Si43": 0.23, "B238": 0.1, "Si51": 0.04}, "hyperfine_couplings_MHz": [{"atom": "Si43", "isotope": "Si-29", "isotropic": -176.4, "principal_values": [-241.8, -143.9, -143.5]}, {"atom": "B238", "isotope": "B-11", "isotropic": 85.9, "principal_values": [77.7, 77.8, 102.2]}, {"atom": "H239", "isotope": "H-1", "isotropic": -26.1, "principal_values": [-41.4, -41.3, 4.5]}, {"atom": "Si48", "isotope": "Si-29", "isotropic": -34.0, "principal_values": [-36.9, -33.7, -31.5]}], "localised_orbitals": [{"eV": 1.24, "spin": "up", "filling": 1.0, "share_on_the_near_atoms": 0.57, "largest_shares": {"Si43": 0.19, "B238": 0.09, "H239": 0.08, "Si51": 0.03}}], "included_correction_for_periodic_images_eV": 0.06}, {"charge": "−2", "net_spin_moment_mu_B": 0, "atoms": [{"atom": "B238", "bonds_angstrom": {"Si42": 2.052, "Si57": 2.067, "Si60": 2.077, "Si43": 2.079}, "bond_angles_degrees": [96.5, 111.1, 111.1, 112.0, 112.2, 113.1], "iao_charge": -0.83}, {"atom": "H239", "bonds_angstrom": {"Si43": 1.685}, "iao_charge": -0.23}], "new_bonds_angstrom": {"Si42–B238": 2.05, "Si43–B238": 2.08, "Si43–H239": 1.69, "Si57–B238": 2.07, "Si60–B238": 2.08}, "largest_move_of_a_host_atom_angstrom": {"within 5 Å": 0.49, "beyond": 0.12}, "localised_orbitals": [{"eV": 0.63, "spin": "both", "filling": 1.0, "share_on_the_near_atoms": 0.65, "largest_shares": {"Si35": 0.17, "H239": 0.15, "Si43": 0.07, "Si51": 0.05}}], "included_correction_for_periodic_images_eV": 0.24}], "hydrogen's_vibrations_in_r²SCAN": {"charge": "0", "harmonic_modes_of_its_H_with_all_other_atoms_held_per_cm": [399, 462, 1961], "their_zero_point_energy_eV": {"H": 0.175, "D": 0.124}}, "higher_forms_with_the_passivant": {"charge 0": {"r²SCAN": [{"eV_higher": 0.04, "net_spin_moment_mu_B": 0, "new_bonds_angstrom": {"Si42–B238": 2.07, "Si43–B238": 2.07, "Si57–B238": 2.08, "Si60–H239": 1.62, "B238–H239": 1.34}}, {"eV_higher": 0.36, "net_spin_moment_mu_B": 0, "new_bonds_angstrom": {"Si42–B238": 2.09, "Si43–B238": 2.09, "Si55–H239": 1.57, "Si57–B238": 2.1, "Si60–B238": 2.02, "Si60–H239": 1.62}, "broken_bonds_angstrom": {"Si55–Si60": 3.18}}, {"eV_higher": 0.56, "net_spin_moment_mu_B": 0, "new_bonds_angstrom": {"Si42–B238": 2.08, "Si43–B238": 2.09, "Si44–H239": 1.58, "Si55–H239": 1.59, "Si57–B238": 2.1, "Si60–B238": 2.08}, "broken_bonds_angstrom": {"Si44–Si55": 3.16}}]}, "charge −1": {"r²SCAN": [{"eV_higher": 0.06, "net_spin_moment_mu_B": 1, "new_bonds_angstrom": {"Si42–B238": 2.05, "Si43–B238": 2.05, "Si57–H239": 1.77, "Si60–B238": 2.06, "B238–H239": 1.3}}, {"eV_higher": 0.09, "net_spin_moment_mu_B": 1, "new_bonds_angstrom": {"Si42–B238": 2.05, "Si43–B238": 2.06, "Si57–B238": 2.07, "Si60–H239": 1.76, "B238–H239": 1.3}}, {"eV_higher": 0.7, "net_spin_moment_mu_B": 1, "new_bonds_angstrom": {"Si42–B238": 2.08, "Si43–B238": 2.08, "Si55–H239": 1.7, "Si57–B238": 2.1, "Si60–B238": 2.08}}, {"eV_higher": 0.74, "net_spin_moment_mu_B": 1, "new_bonds_angstrom": {"Si42–B238": 2.06, "Si43–B238": 2.08, "Si43–H239": 1.66, "Si51–H239": 1.83, "Si57–B238": 2.09, "Si60–B238": 2.09}}]}, "charge −2": {"r²SCAN": [{"eV_higher": 0.04, "net_spin_moment_mu_B": 0, "new_bonds_angstrom": {"Si28–H239": 1.67, "Si42–B238": 2.09, "Si43–B238": 2.1, "Si57–B238": 2.1, "Si60–B238": 2.09}}]}}, "run_times": ["r²SCAN relaxation in our DFT code, 27 runs (237 to 238 atoms): 115 to 728 s each on 16 vCPUs (AMD EPYC, Intel Xeon).", "search of the defect's forms with the learned potential PET-MAD, 6 runs (237 to 238 atoms): 205 to 563 s each on 16 vCPUs (AMD EPYC, Intel Xeon).", "r²SCAN single point with a search for lower states in our DFT code, 4 runs (237 to 238 atoms): 243 to 1,078 s each on 16 vCPUs (AMD EPYC, Intel Xeon).", "r²SCAN rough single points on the proposed forms in our DFT code, 12 runs (237 to 238 atoms): 90 to 263 s each on 16 vCPUs (AMD EPYC, AMD EPYC 9755, Intel Xeon, Intel Xeon 6975P-C).", "r²SCAN relaxation in our DFT code, 32 runs (237 to 238 atoms): 13 to 29 s each on one H100.", "relaxations with a learned potential, and not DFT, 14 runs (237 to 238 atoms): 5 to 12 s each on one shared H100.", "r²SCAN single point with a search for lower states in our DFT code, 4 runs (237 to 238 atoms): 17 to 21 s each on one H100.", "HSE06 relaxation in our DFT code (237 atoms): 712 s on 16 vCPUs (AMD EPYC).", "HSE06 single point with a search for lower states in our DFT code (237 atoms): 1,194 s on 32 vCPUs (AMD EPYC).", "HSE06 relaxation in our DFT code, 5 runs (237 to 238 atoms): 23 to 50 s each on one H100.", "HSE06 single point with a search for lower states in our DFT code, 4 runs (237 to 238 atoms): 62 to 75 s each on one H100.", "HISS single point with a search for lower states in our DFT code, 4 runs (237 to 238 atoms): 80 to 129 s each on one H100.", "HISS single point with a search for lower states in our DFT code (237 atoms): 1,365 s on 32 vCPUs (AMD EPYC).", "TASK single point with a search for lower states in our DFT code, 4 runs (237 to 238 atoms): 18 to 31 s each on one H100.", "TASK single point with a search for lower states in our DFT code (237 atoms): 240 s on 16 vCPUs (AMD EPYC).", "r²SCAN displacements of hydrogen in our DFT code (238 atoms): 367 s on 16 vCPUs (AMD EPYC 9755).", "HSE06 relaxation in our DFT code, 6 runs (238 atoms): 20 to 39 s each on one H200.", "HSE06 single point with a search for lower states in our DFT code, 3 runs (238 atoms): 57 to 67 s each on one H200."]}